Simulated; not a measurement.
{"material": "AlN with Y on 16.7% of the cation sites, as a (0001) film at -3% biaxial strain", "series": ["AlN with 8 X on cation sites, in a cell of 48 formula units, as a film at -3% strain: the element X changes", "AlN with n Y on cation sites, in a cell of 48 formula units, as a film at -3% strain: the number n changes", "AlN with 8 Y on cation sites, in a cell of 48 formula units, as a film: the strain changes", "Wurtzites with 8 Y on cation sites, in a cell of 48 formula units, as a film at -3% strain: the host changes"], "method": "Plane-wave PAW DFT in our DFT code, with static nuclei, in a neutral periodic cell of 48 formula units, Al40Y8N48. Structures were searched with the learned potential PET-MAD, which also proposed the steps, and relaxed on r²SCAN+rVV10's forces at the k-point (¼, ¼, ¼). Values in r²SCAN, PBEsol and LDA are each relaxed again in that functional, on its own lattice, and HSE06's are single points on the r²SCAN+rVV10 structures. Energies, gaps and charges are taken on four k-points that include Γ, after a search for lower electronic states, which also tries spin in the main method, and in the others if the gap is narrow. A gap is between the last filled and the first empty level there, a defect's included. The smooth cutoff is centred at 570 eV, or 510 eV in HSE06. The film is a bulk cell with no surfaces, whose plane is held at this strain from the same composition's stress-free wurtzite phase (positive is tensile). Its height is free. The cations are in one fixed quasi-random arrangement. Coordinations are Hoppe's effective ones, with their weighted bond lengths. The layered structure is the wurtzite's own cell, relaxed with each column's mean buckling held at zero, so it needn't be a minimum. Two cells' levels are lined up by the mean electrostatic potential at their N atoms. There is no vibrational, surface or interface energy.", "known_errors": ["The checks against measurements give mean differences, for r²SCAN+rVV10 unless another method is named. Our marks were set beforehand. A value's is in brackets, and changes between compositions or stresses have to be within 50% of their size, with 80% going the right way.", "The lattice constant a, against AlScN and GaScN films: 0.8% off on 13 values (mark 1%); the changes are 31% off; 9 of 9 go the right way. This met our marks.", "The ratio c/a, against AlScN, AlBN, GaScN and ZnMgO films: 0.9% off on 20 values (mark 1.5%); the changes are 33% off; 12 of 12 go the right way. This met our marks.", "The HSE06 gap, against AlScN, AlBN, AlYN and ZnMgO films: 12% off on 13 values (mark 10%); the changes are 39% off; 7 of 8 go the right way. This missed our marks.", "The dopant's share past which rock salt is lower than wurtzite, against where it first appears in films: 33% off on 4 values (mark 25%). This missed our marks. It's 49% against 35 to 40% in AlScN, 37% against 58% in ZnMgO, and 19% against 30% in AlCrN.", "Other dopants weren't checked, nor the effects of vacancies or strain.", "VASP's r²SCAN+rVV10 differs by 1% on 7 energies (of 339 meV per formula unit on average).", "In undoped crystals, on 33 energies (of 350 meV per formula unit on average), the differences from the RPA are 3% for r²SCAN+rVV10, 5% for r²SCAN, 9% for PBEsol, 6% for LDA and 4% for HSE06.", "A doped cell's stress-free phases are searched twice, the second time harder. So a lower form may remain.", "Another quasi-random arrangement of the dopants changed 36 energies between phases by 5% on average, and 27 meV per formula unit at most."], "energy_over_the_wurtzite_phase_meV_per_formula_unit": {"layered hexagonal (held flat)": {"r²SCAN+rVV10": 565.6, "r²SCAN": 552.7, "PBEsol": 539.9, "LDA": 558.8, "HSE06": 553.9, "methods_agree_on_the_sign": "yes"}}, "lowest_of_these": {"r²SCAN+rVV10": "wurtzite", "r²SCAN": "wurtzite", "PBEsol": "wurtzite", "LDA": "wurtzite", "HSE06": "wurtzite"}, "changes": {"from": "AlN with Y on 16.7% of the cation sites, as a (0001) film at 0% biaxial strain", "the layered hexagonal (held flat) phase's energy over the wurtzite phase's, in meV per formula unit": {"r²SCAN+rVV10": 166.4, "r²SCAN": 150.6, "PBEsol": 184.6, "LDA": 194.5, "HSE06": 163.1, "methods_agree_on_the_sign": "yes"}, "the wurtzite phase's gap, in eV": {"r²SCAN+rVV10": 0.06, "r²SCAN": 0.06, "PBEsol": 0.05, "LDA": 0.07, "HSE06": 0.05, "methods_agree_on_the_sign": "yes"}, "the wurtzite phase's last filled and first empty levels, in eV": {"HSE06": [0.07, 0.13]}}, "phases": {"wurtzite": {"search": "PET-MAD relaxed 17 starts, of which 17 kept this phase, and r²SCAN+rVV10 refined 1.", "r²SCAN+rVV10": {"a_A": 3.127, "c_A": 5.195, "c_over_a": 1.661, "mean_u": 0.3758, "least_and_most_buckling_of_a_column_A": [0.29, 0.77], "volume_per_cation_site_A3": 22.0, "by_element": {"Al": {"coordination": 4.0, "bond_A": 1.882, "bader_charge_e": 2.49}, "Y": {"coordination": 4.0, "bond_A": 2.181, "bader_charge_e": 1.95}, "N": {"coordination": 3.6, "bond_A": 1.898, "bader_charge_e": -2.4}}, "mean_stress_in_the_plane_GPa": -11.8}, "r²SCAN": {"a_A": 3.131, "c_A": 5.202}, "PBEsol": {"a_A": 3.133, "c_A": 5.201}, "LDA": {"a_A": 3.109, "c_A": 5.16}, "gap_eV": {"r²SCAN+rVV10": 3.94, "r²SCAN": 3.96, "PBEsol": 3.3, "LDA": 3.48, "HSE06": 4.7}}, "layered hexagonal (held flat)": {"r²SCAN+rVV10": {"a_A": 3.127, "c_A": 5.553, "c_over_a": 1.776, "mean_u": 0.5, "least_and_most_buckling_of_a_column_A": [0.0, 0.0], "volume_per_cation_site_A3": 23.51, "by_element": {"Al": {"coordination": 3.4, "bond_A": 1.833, "bader_charge_e": 2.48}, "Y": {"coordination": 3.9, "bond_A": 2.203, "bader_charge_e": 2.0}, "N": {"coordination": 3.1, "bond_A": 1.845, "bader_charge_e": -2.4}}, "mean_stress_in_the_plane_GPa": -14.7}, "r²SCAN": {"a_A": 3.131, "c_A": 5.603}, "PBEsol": {"a_A": 3.133, "c_A": 5.523}, "LDA": {"a_A": 3.109, "c_A": 5.46}, "gap_eV": {"r²SCAN+rVV10": 2.3, "r²SCAN": 2.3, "PBEsol": 1.8, "LDA": 1.92, "HSE06": 2.96}, "last_filled_and_first_empty_levels'_shifts_from_the_wurtzite_phase_eV": {"HSE06": [0.65, -1.09]}}}, "r²SCAN+rVV10_structure_of_the_wurtzite_phase": {"cell_A": [[9.382, 0.0, 0.0], [0.0, 10.833, 0.0], [0.0, 0.0, 10.391]], "fractional_positions": {"Al": "0.0024 0.0003 0.9972; 0.1617 0.2476 0.9962; 0.9964 0.1619 0.2436; 0.1623 0.4089 0.2432; 0.9926 0.9993 0.4979; 0.1523 0.2517 0.4931; 0.9960 0.1655 0.7476; 0.1622 0.4079 0.7530; 0.0078 0.5042 0.9930; 0.1585 0.7549 0.0047; 0.0035 0.6757 0.2454; 0.1591 0.9268 0.2452; 0.9945 0.5014 0.5085; 0.1532 0.7570 0.4990; 0.9952 0.6684 0.7490; 0.1540 0.9202 0.7540; 0.3284 0.9993 0.9979; 0.4984 0.2521 0.0068; 0.3286 0.1754 0.2423; 0.5115 0.4022 0.2450; 0.5073 0.2459 0.4893; 0.3270 0.1583 0.7517; 0.3289 0.4907 0.0163; 0.4991 0.7520 0.9985; 0.5016 0.9277 0.2541; 0.5074 0.7539 0.5131; 0.5008 0.9191 0.7519; 0.8322 0.2543 0.9895; 0.6715 0.1611 0.2561; 0.6745 0.9955 0.4982; 0.8327 0.2479 0.5079; 0.6668 0.1601 0.7392; 0.8409 0.4186 0.7503; 0.6682 0.5027 0.0005; 0.8428 0.7503 0.9928; 0.8427 0.9193 0.2543; 0.6752 0.4996 0.5144; 0.8352 0.7483 0.5093; 0.6744 0.6719 0.7519; 0.8391 0.9149 0.7449", "Y": "0.3314 0.0082 0.4985; 0.5094 0.3948 0.7598; 0.3291 0.6719 0.2397; 0.3311 0.4874 0.4833; 0.3241 0.6705 0.7570; 0.6697 0.0047 0.0020; 0.8481 0.4123 0.2567; 0.6704 0.6777 0.2561", "N": "0.9975 0.0042 0.1813; 0.1567 0.2467 0.1794; 0.9920 0.1631 0.4329; 0.1271 0.4075 0.4211; 0.9968 0.0051 0.6824; 0.1621 0.2442 0.6835; 0.9972 0.1655 0.9318; 0.1674 0.4118 0.9378; 0.0279 0.5181 0.1726; 0.1472 0.7712 0.1811; 0.9945 0.6630 0.4343; 0.1433 0.9142 0.4251; 0.0061 0.5014 0.6929; 0.1384 0.7651 0.6792; 0.0054 0.6664 0.9306; 0.1645 0.9175 0.9388; 0.3311 0.0072 0.1923; 0.5068 0.2369 0.1874; 0.3277 0.2003 0.4217; 0.5363 0.4061 0.4295; 0.3254 0.9925 0.7092; 0.4929 0.2130 0.6660; 0.3329 0.1688 0.9391; 0.4969 0.4189 0.9670; 0.3372 0.4700 0.2023; 0.5026 0.7805 0.1712; 0.3317 0.6892 0.4614; 0.5192 0.9088 0.4343; 0.3214 0.4829 0.6913; 0.5185 0.7598 0.6918; 0.3277 0.6607 0.9790; 0.4814 0.9096 0.9300; 0.6735 0.9984 0.2133; 0.8297 0.2289 0.1715; 0.6737 0.1619 0.4399; 0.8341 0.4141 0.4693; 0.6716 0.9955 0.6890; 0.8317 0.2501 0.6909; 0.6592 0.1934 0.9178; 0.8385 0.4218 0.9391; 0.6591 0.4943 0.1778; 0.8537 0.7641 0.1740; 0.6684 0.6638 0.4673; 0.8354 0.9098 0.4405; 0.6840 0.5090 0.6955; 0.8362 0.7513 0.6905; 0.6688 0.6699 0.9402; 0.8541 0.9094 0.9247"}}, "run_times": ["one phase's search with PET-MAD, and its r²SCAN+rVV10 relaxations in our DFT code (96 atoms): 133 s on 4 vCPUs (AMD EPYC).", "one phase's search with PET-MAD, and its r²SCAN+rVV10 relaxations in our DFT code (96 atoms): 184 s on 8 vCPUs (AMD EPYC).", "one phase's r²SCAN+rVV10 relaxations in our DFT code as a clamped film, with starts and steps from PET-MAD (96 atoms): 153 s on 8 vCPUs (Intel Xeon).", "one route's r²SCAN+rVV10 relaxations and elastic bands in our DFT code, with starts and steps from PET-MAD (96 atoms): 1,366 s on 8 vCPUs (AMD EPYC).", "r²SCAN+rVV10 single points in our DFT code, with a search for lower electronic states and Bader charges (96 atoms): 318 s on 8 vCPUs (AMD EPYC).", "the phases, bands and saddle relaxed again in r²SCAN, in our DFT code, with steps from PET-MAD (96 atoms): 538 s on 8 vCPUs (AMD EPYC).", "r²SCAN single points in our DFT code, with a search for lower electronic states (96 atoms): 166 s on 8 vCPUs (Intel Xeon).", "the phases, bands and saddle relaxed again in PBEsol, in our DFT code, with steps from PET-MAD (96 atoms): 382 s on 8 vCPUs (AMD EPYC).", "PBEsol single points in our DFT code, with a search for lower electronic states (96 atoms): 79 s on 8 vCPUs (Intel Xeon).", "the phases, bands and saddle relaxed again in LDA, in our DFT code, with steps from PET-MAD (96 atoms): 486 s on 8 vCPUs (Intel Xeon).", "LDA single points in our DFT code, with a search for lower electronic states (96 atoms): 64 s on 8 vCPUs (Intel Xeon).", "HSE06 single points in our DFT code, with a search for lower electronic states (96 atoms): 24 s on one H100."]}